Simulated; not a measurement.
{"material": "amorphous Si₀.₈Y₀.₂O₁.₆₃N₀.₁₈ on GaN", "family": "amorphous insulators on GaN and silicon carbide", "design": {"channel": "GaN", "host": "Si", "guest": "Y", "share": 0.2, "nitrogen": 0.1}, "what": "one cell of amorphous Si₀.₈Y₀.₂O₁.₆₃N₀.₁₈", "formula": "Y8N8O64Si32", "method": "Quenched from the melt with the learned potential PET-MAD, which also gave the vibrations, and relaxed with its cell in r²SCAN (our DFT code). The gap with vibrations is from one snapshot, so its difference from the gap at rest is noisy. A gap is at Γ. It passes over one filled level for every 20 anions, and up to as many empty ones that are spread over fewer than ten atoms. The optical permittivity is from r²SCAN in VASP.", "check_against_measurements": {"summary": "Barriers for holes were compared with 18 photoemission values from three groups, mostly of simple oxides on GaN. A change of insulator within one group's values was 0.63 eV off, against 1.03 eV for predicting no change, but among the metal oxides alone it was hardly better than predicting no change. Barriers for electrons failed the same check (1.6 eV off, no better than no change), and oxynitrides, the interface's own dipole and the other properties are unchecked.", "properties": {"barrier for holes": {"bar": "missed, with an error in a change of 0.63 eV, where 0.5 was allowed and predicting no change gives 1.03", "least_change_taken_as_resolved": "0.65 eV"}}, "failed": {"barrier for electrons": "an error in a change of 1.63 eV, against a bar of 0.50 and 1.60 for predicting no change"}}, "known_limit": "Against 12 measured cases on GaN and SiC, ten of this method's conduction edges were within about 0.8 eV, as often high as low. MgO's was about 3 eV too low, and that of an oxide of Al and Ti 1.5 eV too high. So a change in the barrier for electrons between insulators was no better than predicting none.", "caveats": ["By our own rule, a cell is partly crystallised if its cations' strongest Bragg peak is over half a perfect crystal's. Glassy ones have 0.15 to 0.4 of it, and some lie between.", "The hybrid's gaps of these glasses can miss those of real films by about 2 eV either way. Silica's is 9.9 eV against a measured 8.9 (Afanas'ev and Stesmans, 2000), and MgO's barriers on GaN are 2.3 eV for holes and 0.1 for electrons, against a measured 1.2 and 2.8 (Supardan and colleagues, 2019)."], "quench_ps": 13.8, "partly_crystallised": false, "density_g_cm3": 2.902, "optical_permittivity_zz": 2.61, "gap_ev": {"r2scan": 4.283, "hse06": 5.182, "dielectric_dependent_pbe0": 7.082, "dielectric_dependent_pbe0_with_vibrations": 6.863}, "cations": {"Si": {"anions_around": 4.0, "median_bond_angstrom": 1.632}, "Y": {"anions_around": 6.375, "median_bond_angstrom": 2.358}}, "largest_force_left_ev_angstrom": 0.038, "structure_from_learned_potential": {"lattice_angstrom": [[11.601, 0.0, 0.0], [0.0, 11.601, 0.0], [0.0, 0.0, 11.601]], "sites_fractional": [["O", 0.5307, 0.5641, 0.286], ["Si", 0.6893, 0.0264, 0.9949], ["Si", 0.7905, 0.285, 0.2033], ["Si", 0.0777, 0.4246, 0.3577], ["Si", 0.637, 0.8212, 0.4712], ["O", 0.3495, 0.012, 0.5674], ["O", 0.8075, 0.251, 0.3375], ["O", 0.6584, 0.8174, 0.8045], ["Si", 0.1131, 0.6311, 0.8768], ["N", 0.1887, 0.8592, 0.1617], ["O", 0.4748, 0.94, 0.772], ["Y", 0.1005, 0.4507, 0.6398], ["Si", 0.5222, 0.2877, 0.4547], ["O", 0.1809, 0.15, 0.8249], ["O", 0.2784, 0.4161, 0.0576], ["O", 0.1084, 0.2833, 0.9905], ["O", 0.1521, 0.6288, 0.5229], ["O", 0.3843, 0.9738, 0.175], ["O", 0.2062, 0.493, 0.355], ["Si", 0.1307, 0.1466, 0.961], ["Si", 0.4587, 0.6833, 0.319], ["Si", 0.8197, 0.5461, 0.7077], ["Si", 0.1158, 0.74, 0.6138], ["Si", 0.3177, 0.0961, 0.1575], ["O", 0.7732, 0.0315, 0.8828], ["O", 0.2593, 0.2928, 0.6496], ["Y", 0.8417, 0.3852, 0.4774], ["N", 0.0086, 0.8273, 0.0603], ["O", 0.8343, 0.4154, 0.1731], ["Si", 0.1409, 0.4156, 0.007], ["O", 0.1225, 0.6554, 0.7375], ["Si", 0.5029, 0.628, 0.8605], ["O", 0.8176, 0.6719, 0.7634], ["O", 0.4877, 0.3079, 0.5986], ["O", 0.4193, 0.5331, 0.9161], ["O", 0.9858, 0.762, 0.5765], ["Y", 0.8993, 0.7102, 0.4248], ["N", 0.9935, 0.0813, 0.9732], ["Y", 0.5178, 0.0702, 0.6238], ["O", 0.501, 0.3499, 0.0137], ["Si", 0.8931, 0.3279, 0.7776], ["O", 0.7232, 0.0871, 0.6171], ["Si", 0.0422, 0.8755, 0.2013], ["Si", 0.386, 0.4068, 0.9606], ["O", 0.3885, 0.1367, 0.757], ["O", 0.5764, 0.1625, 0.4456], ["O", 0.7652, 0.8482, 0.4204], ["N", 0.3845, 0.3209, 0.4174], ["Si", 0.3135, 0.8682, 0.2377], ["Si", 0.9383, 0.5072, 0.1713], ["O", 0.7984, 0.7599, 0.9748], ["O", 0.9129, 0.5252, 0.6071], ["O", 0.3938, 0.7514, 0.2173], ["O", 0.148, 0.4945, 0.89], ["O", 0.0507, 0.4769, 0.0927], ["Si", 0.6143, 0.5187, 0.3916], ["O", 0.5906, 0.9288, 0.9814], ["O", 0.7482, 0.5555, 0.4007], ["O", 0.8343, 0.4502, 0.8077], ["O", 0.6202, 0.3778, 0.4058], ["O", 0.8518, 0.2386, 0.8747], ["O", 0.5356, 0.5529, 0.5041], ["N", 0.0343, 0.369, 0.4808], ["O", 0.9805, 0.5202, 0.3079], ["O", 0.0273, 0.3381, 0.7591], ["O", 0.638, 0.6143, 0.8979], ["O", 0.4614, 0.7556, 0.9], ["Si", 0.2903, 0.2283, 0.7745], ["Si", 0.8535, 0.1344, 0.6263], ["Si", 0.5912, 0.6092, 0.6174], ["N", 0.2129, 0.8446, 0.611], ["O", 0.9039, 0.1172, 0.4986], ["O", 0.0023, 0.7913, 0.303], ["O", 0.6521, 0.2778, 0.1718], ["O", 0.6123, 0.1437, 0.0031], ["O", 0.4981, 0.6164, 0.7202], ["Si", 0.248, 0.9404, 0.4994], ["Si", 0.7313, 0.7154, 0.8629], ["Si", 0.9223, 0.7187, 0.0243], ["Y", 0.2826, 0.9615, 0.7571], ["O", 0.6445, 0.7323, 0.5799], ["O", 0.1922, 0.7033, 0.965], ["O", 0.8392, 0.2785, 0.6505], ["O", 0.7841, 0.0094, 0.0978], ["N", 0.9909, 0.0144, 0.2184], ["O", 0.1928, 0.9147, 0.9145], ["O", 0.5568, 0.7636, 0.3733], ["O", 0.1003, 0.326, 0.264], ["O", 0.3277, 0.332, 0.8595], ["O", 0.3004, 0.4808, 0.5646], ["Si", 0.3546, 0.348, 0.5572], ["Si", 0.8922, 0.1037, 0.8665], ["Si", 0.5423, 0.8665, 0.8653], ["Y", 0.7368, 0.0552, 0.4243], ["O", 0.4305, 0.1936, 0.1442], ["O", 0.9817, 0.645, 0.92], ["O", 0.8757, 0.2035, 0.1299], ["O", 0.6944, 0.5201, 0.6498], ["N", 0.2405, 0.1472, 0.2633], ["O", 0.5887, 0.9453, 0.5015], ["Si", 0.1545, 0.8317, 0.018], ["Si", 0.5508, 0.2378, 0.0835], ["O", 0.8907, 0.6301, 0.1297], ["O", 0.296, 0.8831, 0.376], ["Si", 0.9167, 0.0701, 0.1081], ["Y", 0.2923, 0.3224, 0.2489], ["Si", 0.2615, 0.57, 0.4596], ["Y", 0.0695, 0.1403, 0.3558], ["O", 0.1422, 0.0234, 0.47], ["O", 0.9308, 0.0841, 0.7327], ["O", 0.3582, 0.6516, 0.4117], ["O", 0.2427, 0.1064, 0.0352]]}, "structure_after_r2scan": {"lattice_angstrom": [[11.323, -0.202, 0.114], [-0.202, 12.028, 0.32], [0.114, 0.32, 11.548]], "sites_fractional": [["O", 0.545, 0.5906, 0.2799], ["Si", 0.6789, 0.021, 0.9934], ["Si", 0.7947, 0.2745, 0.2079], ["Si", 0.0819, 0.4143, 0.3684], ["Si", 0.6354, 0.8421, 0.466], ["O", 0.3474, 0.014, 0.5569], ["O", 0.7991, 0.2656, 0.347], ["O", 0.662, 0.8151, 0.8098], ["Si", 0.122, 0.6251, 0.8808], ["N", 0.1922, 0.8504, 0.1584], ["O", 0.4743, 0.9362, 0.7706], ["Y", 0.0995, 0.4609, 0.6521], ["Si", 0.525, 0.3083, 0.463], ["O", 0.1721, 0.1605, 0.8271], ["O", 0.2896, 0.4006, 0.0578], ["O", 0.1071, 0.2823, 0.9977], ["O", 0.1516, 0.6331, 0.5202], ["O", 0.3866, 0.9808, 0.164], ["O", 0.2021, 0.4985, 0.3498], ["Si", 0.1243, 0.1527, 0.9637], ["Si", 0.4668, 0.699, 0.3111], ["Si", 0.809, 0.546, 0.7135], ["Si", 0.1242, 0.7348, 0.6141], ["Si", 0.3161, 0.0957, 0.1519], ["O", 0.7674, 0.0268, 0.8812], ["O", 0.2589, 0.3051, 0.6569], ["Y", 0.8467, 0.4052, 0.4757], ["N", 0.0102, 0.8088, 0.0595], ["O", 0.8415, 0.3935, 0.1483], ["Si", 0.1495, 0.4088, 0.0102], ["O", 0.1325, 0.6501, 0.7396], ["Si", 0.4948, 0.628, 0.8555], ["O", 0.8194, 0.6656, 0.7687], ["O", 0.491, 0.341, 0.6015], ["O", 0.4162, 0.5229, 0.9076], ["O", 0.9909, 0.7621, 0.5877], ["Y", 0.8867, 0.7317, 0.4433], ["N", 0.9846, 0.086, 0.977], ["Y", 0.5172, 0.071, 0.6213], ["O", 0.5198, 0.3475, 0.0055], ["Si", 0.8761, 0.3289, 0.7799], ["O", 0.7244, 0.0906, 0.6189], ["Si", 0.041, 0.8589, 0.1975], ["Si", 0.3977, 0.3963, 0.9565], ["O", 0.3804, 0.1342, 0.7449], ["O", 0.5804, 0.1882, 0.4628], ["O", 0.7691, 0.876, 0.4202], ["N", 0.3825, 0.3252, 0.4231], ["Si", 0.3198, 0.8712, 0.2297], ["Si", 0.9422, 0.488, 0.1686], ["O", 0.7975, 0.7406, 0.9796], ["O", 0.9082, 0.5288, 0.6153], ["O", 0.4076, 0.7675, 0.2057], ["O", 0.1589, 0.4933, 0.8944], ["O", 0.0669, 0.4664, 0.1025], ["Si", 0.6193, 0.5393, 0.3899], ["O", 0.5807, 0.922, 0.9806], ["O", 0.7563, 0.5759, 0.4037], ["O", 0.8056, 0.4398, 0.8062], ["O", 0.6198, 0.4024, 0.4018], ["O", 0.8344, 0.2325, 0.8758], ["O", 0.5342, 0.5728, 0.4981], ["N", 0.0366, 0.3827, 0.5011], ["O", 0.9689, 0.4821, 0.3076], ["O", 0.014, 0.3517, 0.7756], ["O", 0.6301, 0.6111, 0.8942], ["O", 0.4561, 0.7479, 0.8997], ["Si", 0.2915, 0.2277, 0.7739], ["Si", 0.8564, 0.1448, 0.626], ["Si", 0.5846, 0.6262, 0.6121], ["N", 0.2272, 0.8361, 0.6085], ["O", 0.9109, 0.1274, 0.4987], ["O", 0.9987, 0.7746, 0.3036], ["O", 0.6573, 0.2545, 0.1684], ["O", 0.6043, 0.135, 0.9961], ["O", 0.4863, 0.6323, 0.7142], ["Si", 0.2527, 0.9325, 0.4921], ["Si", 0.7304, 0.7101, 0.8647], ["Si", 0.924, 0.7008, 0.026], ["Y", 0.2788, 0.9575, 0.7483], ["O", 0.6449, 0.748, 0.574], ["O", 0.1992, 0.6984, 0.9662], ["O", 0.8362, 0.2814, 0.6493], ["O", 0.7718, 0.0086, 0.0992], ["N", 0.9905, 0.9905, 0.2132], ["O", 0.1966, 0.906, 0.9103], ["O", 0.5585, 0.7825, 0.3698], ["O", 0.1084, 0.3099, 0.2923], ["O", 0.3423, 0.3171, 0.8626], ["O", 0.2987, 0.4889, 0.5576], ["Si", 0.3537, 0.3635, 0.5589], ["Si", 0.8853, 0.1072, 0.8676], ["Si", 0.5399, 0.8598, 0.865], ["Y", 0.7362, 0.0783, 0.4258], ["O", 0.4286, 0.1946, 0.1353], ["O", 0.9863, 0.633, 0.9231], ["O", 0.883, 0.1795, 0.1673], ["O", 0.6826, 0.5386, 0.6511], ["N", 0.2427, 0.1375, 0.2631], ["O", 0.5836, 0.9595, 0.493], ["Si", 0.1593, 0.8204, 0.0164], ["Si", 0.5563, 0.231, 0.0744], ["O", 0.8951, 0.6081, 0.1319], ["O", 0.3051, 0.8836, 0.369], ["Si", 0.9109, 0.0577, 0.1144], ["Y", 0.297, 0.308, 0.2539], ["Si", 0.2562, 0.575, 0.4502], ["Y", 0.0675, 0.115, 0.3467], ["O", 0.1343, 0.9962, 0.4619], ["O", 0.9337, 0.098, 0.7348], ["O", 0.3559, 0.6568, 0.3956], ["O", 0.2362, 0.1046, 0.0333]]}, "run_times": ["r²SCAN and HSE06 on the channel's crystal in our DFT code (4 atoms): 11 s on 16 vCPUs (Intel Xeon).", "melt, quench and vibrations of the glass with PET-MAD, 6 runs (112 atoms): 1,981 to 2,638 s each on 4 vCPUs (AMD EPYC).", "r²SCAN relaxation of the glass in our DFT code, 6 runs (112 atoms): 280 to 476 s each on 16 vCPUs (Intel Xeon).", "levels of the glass in our DFT code, once with HSE06 and twice with dielectric-dependent PBE0, 6 runs (112 atoms): 243 to 401 s each on 16 vCPUs (Intel Xeon).", "melt and quench of the insulator on the channel with PET-MAD, 10 runs (303 atoms): 798 to 1,697 s each on 16 vCPUs (AMD EPYC, Intel Xeon).", "r²SCAN relaxation of the stack in our DFT code, 10 runs (393 atoms): 479 to 1,305 s each on 16 vCPUs (Intel Xeon)."]}